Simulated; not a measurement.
{"formula": "CuI", "space_group": "F-43m", "property": "the optical frequencies, with the atoms that move in each", "method": {"name": "lattice dynamics at Γ, starting from the crystal as relaxed in BEEF-vdW", "program": "VASP 6.6.1", "run_in": "BEEF-vdW", "as_run": ["VASP calculated the vibrations at Γ from displacements in BEEF-vdW, for the relaxed crystal."], "in_general": "The harmonic frequencies at the zone centre of the primitive cell are calculated in the ground state's own method and magnetic order, for a metal or an insulator. They leave out the longitudinal shift, anharmonicity and the rest of the zone, so they can't show that a crystal is stable. Against 15 or more crystals' measurements, r²SCAN's and HSE06's highest frequency was typically 2 or 3% off, more if soft. Our DFT code gives the force constants, or VASP the forces on displaced atoms, from which our own scripts take them. The scripts impose the crystal's symmetry and the acoustic sum rule, and find the modes."}, "notes": ["VASP calculated the vibrations at Γ from displacements in BEEF-vdW, for the relaxed crystal."], "structure": {"cell": {"a": 6.166}, "sites": [["Cu", "4a", 0, 0, 0], ["I", "4c", 0.25, 0.25, 0.25]], "relaxed_in": "BEEF-vdW", "starting_structure": "a measured one from the Crystallography Open Database"}, "values": {"lowest_optical_vibration_at_Γ_in_cm⁻¹": 107, "highest_vibration_at_Γ_without_the_longitudinal_shift_in_cm⁻¹": 107}, "notes_on_the_results": {"notes": ["Optical vibrations at Γ in cm⁻¹: 107 (×3). Its kinetic energy is 67% Cu and 33% I. In a polar crystal these are the transverse frequencies.", "Each element's frequency in cm⁻¹, if one of its atoms moved in every primitive cell, all in step, with the other atoms held, as a root mean square over sites and directions: Cu 88 and I 62. The root mean square of all the frequencies at Γ, with the three acoustic ones as zero, is 76 cm⁻¹."]}, "run_times": {"this_calculation": ["VASP, BEEF-vdW forces in one displaced cell for Γ phonons, 2 runs (2 atoms, 7×7×7 k-mesh): 27 to 37 s each on 16 vCPUs (Intel Xeon)."]}}